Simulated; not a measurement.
{"title": "SiH₂Cl₂(g) → SiHCl₂* + H*, at two neighbouring rebonded atoms at a step's foot (bare Si and bare Si) on Si(001)-2×1 with rebonded SB steps", "sort": "dissociative adsorption", "process": "epitaxy on Si from the vapour, or its doping, pretreatment or contamination", "equation": "SiH₂Cl₂(g) → SiHCl₂* + H*", "surface": "Si(001)-2×1 with rebonded SB steps: a strip of the top layer, three dimers long, that repeats every eight surface spacings. The steps cross its dimer rows, and the lower terrace's first atoms are bonded to their edges. It is clean. The site is two neighbouring rebonded atoms at a step's foot (Si and Si), which are bare. In the equation, * marks a group on the surface.", "molecules": ["dichlorosilane"], "series": [{"series": "dissociative adsorption, as the face changes (reaction: SiH₂Cl₂(g) → SiHCl₂* + H*; crystal: Si; cover of the other sites: none)", "what_changes": "the face", "here": "(001)-2×1 with rebonded SB steps, at two neighbouring rebonded atoms at a step's foot (bare Si and bare Si)"}, {"series": "dissociative adsorption, as the reaction changes (crystal: Si; face: (001)-2×1 with rebonded SB steps; cover of the other sites: none; at two neighbouring rebonded atoms at a step's foot (bare Si and bare Si))", "what_changes": "the reaction", "here": "SiH₂Cl₂(g) → SiHCl₂* + H*"}, {"series": "dissociative adsorption, as the cover of the other sites changes (reaction: SiH₂Cl₂(g) → SiHCl₂* + H*; crystal: Si; face: (001)-2×1 with rebonded SB steps; at two neighbouring rebonded atoms at a step's foot (bare Si and bare Si))", "what_changes": "the cover of the other sites", "here": "none"}, {"series": "dissociative adsorption, as the site changes (reaction: SiH₂Cl₂(g) → SiHCl₂* + H*; crystal: Si; face: (001)-2×1 with rebonded SB steps; cover of the other sites: none)", "what_changes": "the site", "here": "at two neighbouring rebonded atoms at a step's foot (bare Si and bare Si)"}], "method": {"slab": "The slab has 7 atomic layers, and was built at the bulk's r²SCAN+rVV10 lattice constants. Its lowest two layers are held, as is the underside's ending of H. The top's reconstruction and cover were chosen, and weren't tested against others. For this record DFT relaxed all but the 128 held atoms of the slab's 268 (Si₂₀₄H₆₄), in a periodic cell of 15.37 by 30.75 Å at 90° (4.73 nm²) that is 25 Å high.", "dft": "Plane-wave PAW DFT in our DFT code, with a cutoff of 510 eV (around which the plane waves fade out), the single k-point (0.25, 0.25), Gaussian smearing of 0.02 eV and a dipole correction. Each gas is one molecule in a box, at the same cutoff. Structures were converged on r²SCAN+rVV10's own forces, to 0.03 eV/Å unless a doubt says otherwise, by our optimiser, in which a learned potential only chooses the next point. Each energy is then a single point with a search for lower electronic states, magnetic ones included. The values in HSE06-D3(BJ), rev-vdW-DF2 and RPBE are such single points on r²SCAN+rVV10's structures, and not those methods' own minima or saddles. RPBE has no dispersion term, so can put a state that dispersion binds, as it does a large adsorbed molecule, far too high.", "search": "Paths were searched with the potential PET-MAD (PET-MAD-S 1.6, learned from r²SCAN without spin), with D3(BJ) added. From 2 choices of reacting atoms it relaxed 106 poses with the bonds half made, tried to climb from 12 of them to saddles, and drove the bonds from 10 other starts, and found 5 paths, repeats included. One of the lowest paths was then tried in DFT. Each saddle has a negative curvature in DFT, and was followed down on both sides. A lower path, or another reaction altogether, may exist. Any barrier between the gas and the path's start wasn't searched for in DFT.", "zero_point_terms": "They are harmonic, from the vibrations of 12 atoms at and around the reacting bonds, with all the others held. Each is for r²SCAN+rVV10's own states, and needn't suit a method whose value is between others.", "warnings": "The optimiser's points go through the program's interface for dynamics, which can warn of a trajectory's energy whenever the search jumps to an unrelated structure. A real change of electronic state at a given structure shows against its single point, and is then listed as a doubt."}, "known_errors": ["This sort of step missed our check against measurements. Against 3 measured activation energies of hydrides' and HCl's sticking on Si(001) and Ge(001), with zero-point terms added and the lowest of our mechanisms for each, r²SCAN+rVV10 was off by 0.33 eV on average (98% of their mean size), and too low in each. On the same structures the error was 0.26 eV (77%) in HSE06-D3(BJ), 0.21 eV (62%) in rev-vdW-DF2, 0.19 eV (57%) in RPBE. An apparent activation energy of sticking is only a rough measure of the saddle's energy from the gas.", "In 94 random steps of this kind, a second search with two to four times the tries found a path more than 0.1 eV lower, or one with no barrier, in 6, where barriers averaged 1.0 eV. Six slower ones hadn't ended, and neither search can find a mechanism that wasn't among its routes.", "On our structures, mostly of non-metals, VASP's single points repeated 133 of r²SCAN+rVV10's barriers to 0.008 eV on average (1% of their mean size), and 159 reaction energies to 0.012 eV (1%). A finer k-mesh moved such values by under 0.01 eV on average (under 1%), and by 0.17 eV at most.", "Energies are electronic ones, extrapolated to no smearing, with no zero-point, thermal or entropy terms and no spin–orbit coupling. They hold for this slab and coverage, and the slab's size wasn't varied for this case."], "doubts": ["Some of these results are doubtful; see the notes after them."], "reacting_bonds": {"site_and_mechanism": "SiHCl₂ goes to a surface Si atom and H to the other", "bonds_to_form": ["Si269–Si24", "H272–Si23"], "bonds_to_break": ["Si269–H272"]}, "outcome": "One saddle was found on the path.", "values": [{"quantity": "barrier", "definition": "The energy of the saddle less that of the adsorbed complex. The path itself starts 0.12 eV above the latter, and no barrier between those two was calculated.", "eV": {"r²SCAN+rVV10": 0.21, "HSE06-D3(BJ)": 0.21, "rev-vdW-DF2": 0.24, "RPBE": 0.08}, "agreement": "The slab's 3 methods with dispersion span 0.03 eV, or 14% of r²SCAN+rVV10's value.", "zero_point_term_to_add_eV": {"r²SCAN+rVV10": -0.04}}, {"quantity": "saddle's energy from the gas", "definition": "The energy of the saddle less that of the reactants apart. It's negative where the saddle lies below the gas's level.", "eV": {"r²SCAN+rVV10": -0.41, "HSE06-D3(BJ)": -0.63, "rev-vdW-DF2": -0.39, "RPBE": 0.24}, "agreement": "The slab's 3 methods with dispersion agree on the sign, and span 0.24 eV, or 59% of r²SCAN+rVV10's value. RPBE, without dispersion, has the opposite sign to r²SCAN+rVV10.", "zero_point_term_to_add_eV": {"r²SCAN+rVV10": -0.03}}, {"quantity": "reverse barrier", "definition": "The energy of the saddle less that of the path's end.", "eV": {"r²SCAN+rVV10": 2.14, "HSE06-D3(BJ)": 2.05, "rev-vdW-DF2": 1.88, "RPBE": 1.89}, "agreement": "The slab's 3 methods with dispersion span 0.26 eV, or 12% of r²SCAN+rVV10's value.", "zero_point_term_to_add_eV": {"r²SCAN+rVV10": -0.06}}, {"quantity": "largest rise", "definition": "Each method's own largest rise from one state to a later one, between the reactants and the products, among the states that it calculated. In r²SCAN+rVV10 it's from the adsorbed complex to the saddle.", "eV": {"r²SCAN+rVV10": 0.21, "HSE06-D3(BJ)": 0.21, "rev-vdW-DF2": 0.24, "RPBE": 0.24}, "agreement": "The slab's 3 methods with dispersion span 0.03 eV, or 14% of r²SCAN+rVV10's value.", "zero_point_term_to_add_eV": {"r²SCAN+rVV10": -0.04}}, {"quantity": "adsorption energy", "definition": "The energy of the adsorbed complex less that of the reactants apart. It's negative where the gas binds, before it reacts. Only places near the reacting sites were searched.", "eV": {"r²SCAN+rVV10": -0.62, "HSE06-D3(BJ)": -0.84, "rev-vdW-DF2": -0.63, "RPBE": 0.16}, "agreement": "The slab's 3 methods with dispersion agree on the sign, and span 0.22 eV, or 35% of r²SCAN+rVV10's value. RPBE, without dispersion, has the opposite sign to r²SCAN+rVV10.", "zero_point_term_to_add_eV": {"r²SCAN+rVV10": 0.01}}, {"quantity": "reaction energy", "definition": "The energy of the path's end less that of the reactants apart. It's negative where the step releases energy. The product is the minimum in which this path ends, and may not be the lowest.", "eV": {"r²SCAN+rVV10": -2.55, "HSE06-D3(BJ)": -2.67, "rev-vdW-DF2": -2.27, "RPBE": -1.65}, "agreement": "The slab's 3 methods with dispersion agree on the sign, and span 0.40 eV, or 16% of r²SCAN+rVV10's value. RPBE, without dispersion, has the same sign as r²SCAN+rVV10.", "zero_point_term_to_add_eV": {"r²SCAN+rVV10": 0.03}}, {"quantity": "reaction energy to the lowest product found", "definition": "The same equation's energy, to the lowest product of a separate search over sites and conformers, which a learned potential proposed and DFT relaxed. No path to that product was calculated. This case's series take this value. Its route or site, before it relaxed: SiHCl₂ goes to a surface Si atom and H to the other. In it Si23 is bonded to Si269, Si55, Si54 and Si27; Si24 is bonded to H272, Si55, Si56 and Si28; Si269 is bonded to H273, Cl270, Cl271 and Si23; H272 is bonded to Si24.", "eV": {"r²SCAN+rVV10": -2.69, "HSE06-D3(BJ)": -2.88, "rev-vdW-DF2": -2.46, "RPBE": -1.79}, "agreement": "The slab's 3 methods with dispersion agree on the sign, and span 0.42 eV, or 16% of r²SCAN+rVV10's value. RPBE, without dispersion, has the same sign as r²SCAN+rVV10."}], "rate_constants": {"about": "log₁₀ of rates in s⁻¹ over one saddle at one site, by harmonic transition-state theory. Each takes its method's energies, and r²SCAN+rVV10's quantum vibrations of the atoms that the zero-point terms cover, with those under 50 cm⁻¹ raised to that. The spread is that of the methods with dispersion. It isn't the whole error, since tunnelling, other paths, anharmonic motion and the other atoms' entropy are left out. None is given where a barrier is too low for the theory, or from a molecule that the method binds by under 3kT. They haven't been checked against measurements, and aren't rates of growth or etching.", "tables": [{"of": "From the gas over the saddle. It's for a free site and an ideal gas at 1 Torr, and holds while adsorbed molecules mostly desorb again. None is given where they would mostly fill the site.", "rates": [{"celsius": 400, "log10_per_second": {"r²SCAN+rVV10": 4.0, "HSE06-D3(BJ)": null, "rev-vdW-DF2": 3.8, "RPBE": -0.9}}, {"celsius": 600, "log10_per_second": {"r²SCAN+rVV10": 3.4, "HSE06-D3(BJ)": null, "rev-vdW-DF2": 3.3, "RPBE": -0.3}}, {"celsius": 800, "log10_per_second": {"r²SCAN+rVV10": 3.1, "HSE06-D3(BJ)": 4.1, "rev-vdW-DF2": 3.0, "RPBE": 0.1}, "spread_in_decades": 1.1}, {"celsius": 1000, "log10_per_second": {"r²SCAN+rVV10": 3.0, "HSE06-D3(BJ)": 3.8, "rev-vdW-DF2": 2.9, "RPBE": 0.4}, "spread_in_decades": 0.9}]}, {"of": "From the adsorbed complex over the saddle. The molecule can desorb instead, so this doesn't rank gases by how readily they react.", "rates": [{"celsius": 400, "log10_per_second": {"r²SCAN+rVV10": 10.7, "HSE06-D3(BJ)": 10.8, "rev-vdW-DF2": 10.5, "RPBE": null}, "spread_in_decades": 0.3}, {"celsius": 600, "log10_per_second": {"r²SCAN+rVV10": 11.0, "HSE06-D3(BJ)": 11.0, "rev-vdW-DF2": 10.9, "RPBE": null}, "spread_in_decades": 0.1}, {"celsius": 800, "log10_per_second": {"r²SCAN+rVV10": 11.2, "HSE06-D3(BJ)": 11.2, "rev-vdW-DF2": 11.1, "RPBE": null}, "spread_in_decades": 0.1}, {"celsius": 1000, "log10_per_second": {"r²SCAN+rVV10": 11.4, "HSE06-D3(BJ)": 11.4, "rev-vdW-DF2": 11.2, "RPBE": null}, "spread_in_decades": 0.2}]}, {"of": "Backwards from the path's end over the saddle.", "rates": [{"celsius": 400, "log10_per_second": {"r²SCAN+rVV10": -2.6, "HSE06-D3(BJ)": -1.8, "rev-vdW-DF2": -0.6, "RPBE": -0.7}, "spread_in_decades": 2.0}, {"celsius": 600, "log10_per_second": {"r²SCAN+rVV10": 1.1, "HSE06-D3(BJ)": 1.6, "rev-vdW-DF2": 2.6, "RPBE": 2.5}, "spread_in_decades": 1.5}, {"celsius": 800, "log10_per_second": {"r²SCAN+rVV10": 3.3, "HSE06-D3(BJ)": 3.8, "rev-vdW-DF2": 4.6, "RPBE": 4.5}, "spread_in_decades": 1.3}, {"celsius": 1000, "log10_per_second": {"r²SCAN+rVV10": 4.9, "HSE06-D3(BJ)": 5.3, "rev-vdW-DF2": 5.9, "RPBE": 5.9}, "spread_in_decades": 1.0}]}]}, "notes": ["In the potential, 1 of the 5 paths that were found reached the product with no saddle.", "HSE06-D3(BJ)'s values are less sure, since the program warned of the surface before the step, the saddle, the path's end and the adsorbed complex (dispersion reference change).", "In rev-vdW-DF2 the atoms' moments differ much from r²SCAN+rVV10's in the path's end.", "In RPBE the atoms' moments differ much from r²SCAN+rVV10's in the path's end."], "states": {"about": "All of these are r²SCAN+rVV10's, unless a key names another method. An atom's number is its place in the cell, and a bonded neighbour is any atom within about 1.3 times the sum of the covalent radii, which at a saddle can be a mere contact. Energies count from the surface before the step, with any arriving gas far away. An imaginary wavenumber is from DFT's curvature along a direction that the optimiser's model gave, so its size is a lower limit. Stiff vibrations are the harmonic ones above 1300 cm⁻¹, of the atoms around the reacting bonds alone. Bader's charges are left out where their basins were doubtful, and on a slab with covalent bonds between like atoms, where their signs can mislead. Löwdin's are on another scale, and are too positive by the electrons that their orbitals miss, as their mean shows. Atoms' moments are Hirshfeld's. A slab's gap and edges are those of the whole thin slab at its k-points, surface states and underside included, so they aren't the material's own. Those points omit Γ, so they can overstate even the slab's gap, and serve only to compare states. Where a molecule has no bound empty level, its LUMO is a state of its box. The dipole is the whole cell's, and is positive where its positive end is on top.", "in_order": [{"state": "the surface before the step", "is": "a minimum", "bonded_neighbours_Å": {"Si23": "Si54 2.35, Si55 2.35, Si27 2.47", "Si24": "Si55 2.41, Si56 2.42, Si28 2.52"}, "loewdin_charges_e": {"Si23": 0.2, "Si24": -0.1, "mean of all atoms": 0.04}, "gap_eV": {"r²SCAN+rVV10": 0.39, "HSE06-D3(BJ)": 0.65}, "band_edges_from_the_vacuum_eV": {"r²SCAN+rVV10": {"highest_filled": -5.05, "lowest_empty": -4.66}, "HSE06-D3(BJ)": {"highest_filled": -5.15, "lowest_empty": -4.49}}, "dipole_e_Å": -0.39}, {"state": "the arriving gas", "is": "a molecule of SiH₂Cl₂", "lengths_Å": {"Si269–H272": 1.47}, "stiff_vibrations_per_cm": [2268, 2280], "bonded_neighbours_Å": {"Si269": "H272 1.47, H273 1.47, Cl270 2.04, Cl271 2.04", "H272": "Si269 1.47"}, "loewdin_charges_e": {"Si269": 0.97, "H272": -0.08, "mean of all atoms": 0.07}, "homo_lumo_gap_eV": {"r²SCAN+rVV10": 7.38, "HSE06-D3(BJ)": 8.03}}, {"state": "the adsorbed complex", "is": "a minimum off the path, the lowest that was found with the gas whole, which may lie at another site", "energy_eV": -0.62, "lengths_Å": {"Si269–H272": 1.47, "Cl271–Si23": 2.7, "Cl270–Si19": 3.26}, "stiff_vibrations_per_cm": [2279, 2315], "bonded_neighbours_Å": {"Si19": "Si50 2.34, Si51 2.34, Si15 2.35", "Si23": "Si54 2.37, Si55 2.37, Si27 2.50, Cl271 2.70", "Si269": "H272 1.47, H273 1.47, Cl270 2.05, Cl271 2.09", "Cl270": "Si269 2.05", "Cl271": "Si269 2.09, Si23 2.70", "H272": "Si269 1.47"}, "loewdin_charges_e": {"Si19": 0.23, "Si23": 0.23, "Si269": 0.92, "Cl270": -0.18, "Cl271": -0.13, "H272": -0.04, "mean of all atoms": 0.04}, "gap_eV": {"r²SCAN+rVV10": 0.4, "HSE06-D3(BJ)": 0.67}, "dipole_e_Å": -0.14, "other_bonds_since_the_reactants": "Si23–Cl271 formed"}, {"state": "the path's start", "is": "a minimum", "energy_eV": -0.5, "lengths_Å": {"Si269–Si24": 4.01, "H272–Si23": 1.93, "Si269–H272": 1.54}}, {"state": "the saddle", "is": "a saddle", "energy_eV": -0.41, "lengths_Å": {"Si269–Si24": 3.04, "H272–Si23": 1.95, "Si269–H272": 1.56}, "angles_deg": {"H272–Si269–Si24": 69, "Si269–H272–Si23": 135}, "imaginary_wavenumber_per_cm": 56, "stiff_vibrations_per_cm": [1652, 2223], "bonded_neighbours_Å": {"Si23": "Si55 2.36, Si54 2.39, Si27 2.51", "Si24": "Si55 2.39, Si56 2.44, Si28 2.50", "Si269": "H273 1.47, H272 1.56, Cl270 2.04, Cl271 2.08", "H272": "Si269 1.56"}, "loewdin_charges_e": {"Si23": 0.2, "Si24": -0.09, "Si269": 0.88, "H272": -0.09, "mean of all atoms": 0.04}, "gap_eV": {"r²SCAN+rVV10": 0.41, "HSE06-D3(BJ)": 0.68}, "dipole_e_Å": -0.5}, {"state": "the path's end", "is": "a minimum", "energy_eV": -2.55, "lengths_Å": {"Si269–Si24": 2.33, "H272–Si23": 1.49, "Si269–H272": 3.77}, "stiff_vibrations_per_cm": [2172, 2223], "bonded_neighbours_Å": {"Si23": "H272 1.49, Si55 2.39, Si54 2.40, Si27 2.50", "Si24": "Si269 2.33, Si55 2.38, Si56 2.39, Si28 2.46", "Si269": "H273 1.48, Cl271 2.06, Cl270 2.06, Si24 2.33", "H272": "Si23 1.49"}, "loewdin_charges_e": {"Si23": 0.17, "Si24": 0.01, "Si269": 0.81, "H272": -0.04, "mean of all atoms": 0.04}, "moments_muB": {"cell": 0.0, "Si21": -0.34, "Si22": 0.26, "Si3": -0.16, "Si1": 0.15}, "gap_eV": {"r²SCAN+rVV10": 0.36, "HSE06-D3(BJ)": 0.61}, "dipole_e_Å": -0.38}]}, "structures": {"about": "Positions in Å of the reacting groups and the atoms that hold them, with the vacuum along +z. The slab is periodic in its plane, so two bonded atoms may be printed a cell apart. The minima and saddles are r²SCAN+rVV10's.", "the path's start": "Si23 7.69 10.67 13.38; Si24 11.46 10.43 14.01; Si27 7.74 13.16 13.57; Si28 11.48 12.92 13.61; Si54 5.65 9.81 12.55; Si55 9.71 9.81 12.47; Si56 13.32 9.81 12.58; Si269 8.33 8.61 15.75; Cl270 8.96 8.90 17.65; Cl271 6.59 7.55 15.68; H272 7.98 9.99 15.17; H273 9.35 7.94 14.92", "the saddle": "Si23 7.74 10.64 13.45; Si24 11.38 10.46 13.90; Si27 7.76 13.14 13.56; Si28 11.47 12.95 13.61; Si54 5.67 9.81 12.59; Si55 9.67 9.82 12.36; Si56 13.32 9.80 12.59; Si269 9.42 8.92 15.64; Cl270 10.38 9.17 17.42; Cl271 7.64 7.94 16.09; H272 8.76 10.21 15.06; H273 10.06 7.96 14.72", "the path's end": "Si23 7.68 10.57 13.72; Si24 11.50 10.56 13.68; Si27 7.74 13.06 13.59; Si28 11.48 13.03 13.56; Si54 5.72 9.85 12.54; Si55 9.58 9.80 12.50; Si56 13.44 9.81 12.51; Si269 11.39 9.89 15.91; Cl270 10.20 11.22 16.93; Cl271 10.54 8.02 15.99; H272 7.71 10.06 15.13; H273 12.68 9.81 16.62"}, "notes_on_the_results": {"doubts": ["Each slab's structure was made without spin, and wasn't made again where a single point found a lower state, to keep the steps buckled. ", "The program warned of the lowest product in HSE06-D3(BJ) (dispersion reference change).", "The single point of the path's end has a force of 0.25 eV/Å, where the run that made its structure had 0.03. That run had no spin, and the single point has moments."]}, "run_times": ["relaxations with the learned potential PET-MAD and D3(BJ) (268 atoms): 100 s on 8 vCPUs (AMD EPYC).", "r²SCAN+rVV10 relaxation in our DFT code, with the learned potential PET-MAD choosing the steps, 12 runs (268 to 273 atoms): 208 to 1,004 s each on 16 vCPUs (AMD EPYC, Intel Xeon).", "a run of our DFT code that needed more memory, 18 runs (268 to 273 atoms): 148 to 928 s each on 16 vCPUs (AMD EPYC, AMD EPYC 9755, Intel Xeon).", "r²SCAN+rVV10 single point in our DFT code, with a search for lower electronic states, 15 runs (268 to 273 atoms): 359 to 3,112 s each on 32 vCPUs (AMD EPYC, Intel Xeon).", "search for the step's paths with the learned potential PET-MAD and D3(BJ) (273 atoms): 4,678 s on 16 vCPUs (Intel Xeon).", "r²SCAN+rVV10 relaxation of a molecule in our DFT code, with the learned potential PET-MAD choosing the steps (5 atoms): 17 s on 8 vCPUs (AMD EPYC).", "r²SCAN+rVV10 single point of a molecule in our DFT code, with a search for lower electronic states (5 atoms): 21 s on 8 vCPUs (AMD EPYC).", "r²SCAN+rVV10 search for saddles and their ends in our DFT code, with the learned potential PET-MAD choosing the steps (273 atoms): 2,376 s on 16 vCPUs (AMD EPYC).", "search for the lowest product with the learned potential PET-MAD and D3(BJ) (273 atoms): 562 s on 16 vCPUs (AMD EPYC).", "rev-vdW-DF2 single point in our DFT code, with a search for lower electronic states, 2 runs (268 to 273 atoms): 178 to 396 s each on 32 vCPUs (AMD EPYC, Intel Xeon 6975P-C).", "RPBE single point in our DFT code, with a search for lower electronic states, 2 runs (268 to 273 atoms): 358 to 499 s each on 16 vCPUs (AMD EPYC).", "HSE06-D3(BJ) single point in our DFT code, with a search for lower electronic states (273 atoms): 76 s on one H100.", "rev-vdW-DF2 single point of a molecule in our DFT code, with a search for lower electronic states (5 atoms): 11 s on 8 vCPUs (AMD EPYC).", "RPBE single point of a molecule in our DFT code, with a search for lower electronic states (5 atoms): 7 s on 8 vCPUs (AMD EPYC).", "HSE06-D3(BJ) single point of a molecule in our DFT code, with a search for lower electronic states (5 atoms): 16 s on 8 vCPUs (AMD EPYC).", "HSE06-D3(BJ) single point in our DFT code, with a search for lower electronic states (268 atoms): 55 s on one H200.", "rev-vdW-DF2 single points on 3 structures in our DFT code, with a search for lower electronic states (273 atoms): 1,014 s on 32 vCPUs (Intel Xeon).", "RPBE single points on 3 structures in our DFT code, with a search for lower electronic states (273 atoms): 1,715 s on 16 vCPUs (AMD EPYC).", "HSE06-D3(BJ) single points on 3 structures in our DFT code, with a search for lower electronic states (273 atoms): 12,816 s on 32 vCPUs (AMD EPYC 9755).", "r²SCAN+rVV10 force constants by finite differences in our DFT code, 4 runs (268 to 273 atoms): 1,181 to 5,061 s each on 16 vCPUs (AMD EPYC, Intel Xeon).", "r²SCAN+rVV10 force constants by finite differences in our DFT code (5 atoms): 58 s on 8 vCPUs (AMD EPYC)."]}